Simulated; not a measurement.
{"formula": "RbTlHfSe3", "space_group": "P2_1/m", "property": "one free layer's structure and bands, and the energy to peel it off the crystal", "method": {"name": "r²SCAN+rVV10, with HSE06 for the gap that is marked so", "program": "dft", "known_error": "In our tests its exfoliation energies lay within the wide scatter of measurements for three crystals and 35% under the one measurement for a fourth, the gaps of 11 monolayers were on average a fifth narrower than tunnelling spectra give on a substrate (which itself narrows them), and the ionisation energies of three dichalcogenides were within 0.15 eV of the usual values on a substrate, so that with the narrow gaps their affinities came out 0.4 to 0.6 eV too large, while wide-gap BN's ionisation energy was 1.5 eV too small. Those tests were all without HSE06."}, "notes": ["Here k is in the reciprocal vectors of the layer's cell.", "The layer's other figures leave out spin–orbit coupling.", "The layer was relaxed with about 14 Å of vacuum between its images, keeping its symmetry, and wasn't tested for distortions or unstable vibrations. Its cell is converged to about 0.3% by its stress, with any steps made between relaxations in fixed cells.", "The space group and the ground state are the bulk crystal's, as are the sizes of the errors in the later notes, though their warnings about the method hold for the layer too.", "The remaining notes are on the crystal's structure and ground state.", "The gap in r²SCAN+rVV10 is typically 20 to 30% too narrow, by our tests."], "caution": "Some of these results are doubtful; see the notes after them.", "structure": {"free_layer": {"layer_group_in_its_standard_setting": "p2_1/m11", "cell": {"a": 3.93, "b": 8.491, "gamma": 90.0}, "columns": ["element", "x", "y", "height_Å"], "atoms": [["Rb", 0.25, 0.937, -1.798], ["Rb", 0.75, 0.063, 1.798], ["Tl", 0.25, 0.3351, -5.147], ["Tl", 0.75, 0.6649, 5.147], ["Hf", 0.75, 0.4335, -1.762], ["Hf", 0.25, 0.5665, 1.762], ["Se", 0.75, 0.1935, -3.292], ["Se", 0.25, 0.5812, -3.045], ["Se", 0.25, 0.3151, -0.123], ["Se", 0.75, 0.6849, 0.123], ["Se", 0.75, 0.4188, 3.045], ["Se", 0.25, 0.8065, 3.292]], "relaxed_in": "r²SCAN+rVV10"}, "bulk_crystal": {"cell": {"a": 8.497, "b": 3.938, "c": 10.531, "beta": 97.77}, "sites": [["Rb", "2e", 0.0917, 0.25, 0.1702], ["Tl", "2e", 0.7524, 0.25, 0.5], ["Hf", "2e", 0.4046, 0.25, 0.8319], ["Se", "2e", 0.1409, 0.25, 0.6856], ["Se", "2e", 0.4701, 0.25, 0.2922], ["Se", "2e", 0.6868, 0.25, 0.011]], "relaxed_in": "r²SCAN+rVV10", "starting_structure": "a calculated one, made by putting other elements into a structure from the Materials Project or the Crystallography Open Database and relaxing it with the learned potential PET-OMat"}}, "values": {"exfoliation_energy_meV_per_Å2": 24.9, "exfoliation_energy_meV_per_atom": 69, "layer_band_gap_eV": 1.67, "layer_gap_is_direct": null, "layer_least_direct_gap_eV": 1.7, "layer_least_direct_gap_at": "Γ", "layer_band_gap_hse06_eV": 2.1, "layer_band_gap_with_spin_orbit_eV": 1.56, "layer_ionisation_energy_eV": 4.86, "layer_electron_affinity_eV": 3.19, "layer_magnetic_order": "none", "layer_thickness_between_outermost_nuclei_Å": 10.29, "layer_strain_when_freed_percent": {"least": -0.2, "greatest": -0.1}, "layer_spacing_in_the_crystal_Å": 10.43, "shortest_contact_between_layers_Å": 3.6}, "ground_state": {"method": "r²SCAN+rVV10", "program": "dft", "energy_above_hull_meV_per_atom": 0, "magnetic_order": "none"}, "notes_on_the_results": {"notes": ["The layer's gap comes out indirect, with its valence top at a point near k = (0.09, 0.04) and its conduction bottom at Γ, but by under 0.1 eV, too little for the method to settle.", "In HSE06, by the DFT code, at the same positions and without spin–orbit coupling, the layer's gap is 2.10 eV, direct or nearly so. The crystal's gap in HSE06 is 1.63 eV.", "In the DFT code's r²SCAN+rVV10, the layer's gap is 1.56 eV with spin–orbit coupling and 1.67 eV without.", "The shortest contact between the crystal's layers is Tl–Se, which may be partly a chemical bond, unlike those in the van der Waals crystals of our tests."]}, "run_times": {"this_property": ["r²SCAN+rVV10 single point, 5 runs (12 atoms): from 17 s to 32 s (both of those: 54 k-points) on 4 vCPUs (Intel Xeon), summing to 2.0 min.", "r²SCAN+rVV10 single point (12 atoms, 54 k-points): 4 s on 16 vCPUs (AMD EPYC).", "r²SCAN+rVV10 relaxation in a fixed cell, 4 runs (12 atoms, 18 k-points, cell with vacuum): from 13 s (4 steps) to 22 s (6 steps) on 16 vCPUs (Intel Xeon), summing to 70 s.", "r²SCAN+rVV10 single point with band energies, 4 runs (12 atoms, 18 k-points, cell with vacuum): from 14 s (bands at 22 k-points) to 42 s (bands at 49 k-points) on 16 vCPUs, summing to 1.7 min.", "HSE06 single point with band energies (12 atoms, 15 k-points, bands at 4 k-points, cell with vacuum): 54 s on 32 vCPUs (Intel Xeon).", "HSE06 single point with band energies (12 atoms, 48 k-points, bands at 3 k-points): 51 s on 16 vCPUs (Intel Xeon).", "r²SCAN+rVV10+SOC single point with band energies, 2 runs (12 atoms, 15 k-points, cell with vacuum): 16 s (with a search for the band edges over many further k-points) and 34 s (bands at 13 k-points) on 16 vCPUs.", "Together these used 1.8 vCPU-hours."]}}